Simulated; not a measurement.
{"formula": "U4CoGa12", "space_group": "Im-3m", "property": "relaxed structure and formation energy", "method": {"name": "r²SCAN", "program": "dft", "known_error": "On compounds of Pa to Cm in our tests, with or without rVV10, it missed over 50 measured formation enthalpies by 0.07 to 0.08 eV per atom and 147 volumes by 2.2% on average."}, "notes": ["A learned potential took the relaxation's first steps, and DFT finished it. No distortion of lower symmetry was looked for, except any that an order of spins or orbitals brings, so the crystal may be unstable against one.", "The values with spin–orbit coupling rest on a further run, with no atom moved and the spins started along c. All the others leave it out. With Pa to Cm we haven't tested the coupling's effect on the formation energy, which can differ much between functionals.", "The hull is built from a list of measured and predicted phases of these elements, in the same method. Most of those were relaxed by a learned potential and then loosely by DFT, which in a few left the potential's cell as it was.", "In our tests the cohesive energies of 22 transition metals missed by 0.4 eV per atom on average, and a compound carries its elements' errors in proportion.", "In our tests the cohesive energies of Th to Cm missed by up to 1 eV per atom.", "The states at the Fermi level are averaged over about 0.1 eV.", "A label such as Ga1 counts that element's sites, in the structure's order.", "Our list of phases has no other structure of this formula, so none was compared.", "r²SCAN puts the magnetic metals Cr, Fe and Co too low in energy beside many of their compounds, so one that has been made can seem unstable, most of all where that element is among its competing phases. In our tests, the formation energies of CoSb, Co₂P, Zr₂Co, HfCo₂, FeGe, FeSi and Cr₃Si lay about 0.1 to 0.2 eV per atom above measured ones, but those of Pt's alloys with Cr or Fe (CrPt₃, FePt, FePt₃ and Fe₃Pt) lay about as far below.", "A partly filled 5f shell has several states in r²SCAN, and a calculation can end in one that is up to 0.1 eV per atom above the lowest, with another gap and another ranking of the magnetic orders. In our tests, r²SCAN's volumes for metals with moments on uranium ran from 4% too small to 7% too large.", "The moments on uranium are the spins alone, without the orbital moment, which opposes the spin and is usually as large or larger. The real moments on uranium, and their order, may be quite different, and in many such metals they vanish.", "Uranium has no stable isotope, so this crystal is radioactive.", "DFT can miss strong correlation in the 5f bands of uranium, so the real states at the Fermi level may be quite different.", "r²SCAN can give a metal moments that are too large, or that the real one lacks, and can choose the wrong order."], "values": {"formation_energy_eV_per_atom": -0.408, "energy_above_hull_meV_per_atom": 0, "cohesive_energy_eV_per_atom": 3.98, "band_gap_eV": 0.0, "states_at_fermi_level_per_eV_per_atom": 0.27, "unenhanced_sommerfeld_coefficient_mJ_per_K2_per_mol_of_atoms": 0.63, "density_g_per_cm3": 9.81, "volume_Å3_per_atom": 18.39, "magnetic_order": "antiferromagnetic", "kind_of_order_is_decided_in_this_method": true, "net_moment_μB_per_formula_unit": 0.0, "formation_energy_with_spin_orbit_eV_per_atom": -0.407, "band_gap_with_spin_orbit_eV": 0.0, "states_at_fermi_level_with_spin_orbit_per_eV_per_atom": 0.32, "dimensions_of_bonding": 3, "is_polar": false, "nearest_neighbours_Å": {"Co–Ga": 2.41, "Ga–Ga": 2.84, "U–Ga": 3.02}, "neighbours": {"U": "12 Ga (6 at 3.02 and 6 at 3.04 Å) [cuboctahedron]", "Co": "6 Ga at 2.41 Å [octahedron]", "Ga1": "8 Ga (4 at 2.84 and 4 at 3.02 Å) and 4 U at 3.02 Å [cuboctahedron]", "Ga2": "1 Co at 2.41 Å, 4 Ga at 2.84 Å and 4 U at 3.04 Å"}, "shortest_distances_of_other_pairs_Å": {"U–Co": 3.7}, "lowest_mixture_of_other_formulas": [{"formula": "U4Co3Ga16", "space_group": "P4/mmm", "share_of_atoms": 0.451, "formation_energy_eV_per_atom": -0.389, "structure_is_from": "Alexandria"}, {"formula": "UGa3", "space_group": "Pm-3m", "share_of_atoms": 0.314, "formation_energy_eV_per_atom": -0.396}, {"formula": "UGa2", "space_group": "P6/mmm", "share_of_atoms": 0.235, "formation_energy_eV_per_atom": -0.388, "structure_is_from": "the Materials Project"}], "energy_above_that_mixture_meV_per_atom": -17}, "structure": {"cell": {"a": 8.551}, "sites": [["U", "8c", 0.25, 0.25, 0.25], ["Co", "2a", 0, 0, 0], ["Ga", "12d", 0.25, 0, 0.5], ["Ga", "12e", 0.2816, 0, 0]], "relaxed_in": "r²SCAN", "before_relaxation": {"source": "a calculated one from the Materials Project", "space_group": "Im-3m", "cell": {"a": 8.558}, "sites": [["U", "8c", 0.25, 0.25, 0.25], ["Co", "2a", 0, 0, 0], ["Ga", "12d", 0.25, 0, 0.5], ["Ga", "12e", 0.2816, 0, 0]]}}, "notes_on_the_results": {"notes": ["The formation energy is relative to α-U, ferromagnetic fcc Co (lower in r²SCAN than its usual form) and α-Ga.", "The relaxed crystal is itself among the listed phases, one from the Materials Project, and the Materials Project or the COD lists a sample in its space group."]}, "run_times": {"relaxation_and_ground_state": ["r²SCAN single point, 4 runs (17 atoms): from 31 s (6×6×6 k-mesh, light settings) to 1.7 min (6×6×6 k-mesh, spin-polarised, light settings) on 4 vCPUs (AMD EPYC), summing to 4.2 min.", "r²SCAN single point, 7 runs (spin-polarised): from 48 s (17 atoms, 9×9×9 k-mesh) to 3.1 min (34 atoms, 108 k-points, light settings) on 16 vCPUs (AMD EPYC), summing to 11 min.", "r²SCAN relaxation, 2 runs (spin-polarised): 1.7 min (17 atoms, 5×5×5 k-mesh, 6 steps) and 5.3 min (34 atoms, 54 k-points, 5 steps) on 16 vCPUs (AMD EPYC).", "r²SCAN single point with band energies (34 atoms, 500 k-points, bands at 36 k-points, spin-polarised): 2.9 min on 16 vCPUs (AMD EPYC).", "r²SCAN single point with density of states (34 atoms, 32 k-points, 256-point k-mesh for the density of states, spin-polarised): 60 s on 16 vCPUs (AMD EPYC).", "r²SCAN+SOC single point with density of states (34 atoms, 32 k-points, 256-point k-mesh for the density of states): 46 min on 16 vCPUs (AMD EPYC).", "Together these used 18 vCPU-hours."]}}